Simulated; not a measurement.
{"formula": "Bi3GaS6", "space_group": "Cmc2_1", "property": "Pockels effect", "method": {"name": "r²SCAN perturbation theory for χ⁽²⁾, the Raman tensors and the Born charges, and r²SCAN+rVV10 finite displacements for the vibrations at Γ, in a clamped cell at 0 K and at low optical frequency", "program": "The DFT code, with our own scripts for combining those by Veithen, Gonze and Ghosez's formula", "known_error": "In our tests on ten bulk crystals with gaps over 1.5 eV in r²SCAN, a main entry was typically 16% from the measured one and 0.6 to 1.3 times it, but three or four times off against films of AlN and GaN, and other entries were rougher."}, "notes": ["r is in Voigt's notation, with x, y and z along a, b and c. Symmetry gives the entries that aren't listed, and all change sign in the inverted crystal.", "Each largest value is over all polarisations of the light and directions of the field. The field's sense, which isn't given, is the one that makes r positive, and its parts' signs follow that.", "A field E changes the refractive index n by −n³rE/2.", "A direction in square brackets is a lattice vector's.", "If spin–orbit coupling, which this response leaves out, makes the real gap narrower than r²SCAN's is without it, the electrons' response is probably larger.", "Where a cation has a lone pair, as Pb, Bi and Sn can, r²SCAN can greatly overstate the polar distortion, as it did in PbTiO₃ and Sn₂P₂S₆.", "The tests that give the known error had no compound of Bi.", "The remaining notes are on the crystal's structure and ground state.", "Without spin–orbit coupling, the gap in r²SCAN+rVV10 of a compound of Pb, Bi or Po can be far wider than the real one, as it is in PbTe and Bi₂Te₃.", "With spin–orbit coupling a gap in r²SCAN+rVV10 is usually too narrow, so it needn't be nearer the real one than the gap without."], "values": {"largest_r_pm_per_V": 10.2, "largest_n3r_pm_per_V": 363, "largest_n3r_over_the_permittivity_along_the_field_pm_per_V": 5.81, "of_the_largest_r": {"light_polarised": "at θ = 46° from z and φ = 90° from x", "field": "at θ = 85° from z and φ = 90° from x", "electrons_part_pm_per_V": 0.98, "ions_part_pm_per_V": 9.19, "clamped_permittivity_along_the_field": 66.0, "vibrations_that_give_most": [{"frequency_cm-1": 34, "part_pm_per_V": 7.19, "kinetic_energy": "93% on Bi"}, {"frequency_cm-1": 86, "part_pm_per_V": 1.21, "kinetic_energy": "58% on Bi, 26% on S and 16% on Ga"}]}, "of_the_largest_n3r_over_the_permittivity": {"light_polarised": "along [011]", "field": "at θ = 35° from z and φ = 90° from x", "refractive_index": 3.282, "r_pm_per_V": 7.9, "electrons_part_pm_per_V": 0.93, "ions_part_pm_per_V": 6.97, "clamped_permittivity_along_the_field": 48.1, "vibrations_that_give_most": [{"frequency_cm-1": 34, "part_pm_per_V": 3.24, "kinetic_energy": "93% on Bi"}, {"frequency_cm-1": 44, "part_pm_per_V": 1.89, "kinetic_energy": "94% on Bi"}]}, "r_pm_per_V": {"r42": -10.1, "r23": -6.19, "r33": 4.99, "r51": -4.95, "r13": -4.05}, "electrons_parts_pm_per_V": {"r42": -0.99, "r23": -1.02, "r33": 1.27, "r51": -0.84, "r13": -0.82}, "ions_parts_pm_per_V": {"r42": -9.15, "r23": -5.17, "r33": 3.72, "r51": -4.11, "r13": -3.23}, "refractive_indices_for_light_polarised": {"along a": 3.364, "along b": 3.276, "along c": 3.313}}, "structure": {"cell": {"a": 10.984, "b": 13.597, "c": 6.538}, "sites": [["Bi", "4a", 0, 0.1019, 0], ["Bi", "8b", 0.1861, 0.3959, 0.0706], ["Ga", "4a", 0, 0.3022, 0.6146], ["S", "4a", 0, 0.2798, 0.2744], ["S", "4a", 0, 0.4553, 0.7572], ["S", "8b", 0.1608, 0.028, 0.2877], ["S", "8b", 0.1639, 0.2353, 0.7826]], "relaxed_in": "r²SCAN+rVV10", "starting_structure": "a calculated one from the Alexandria database"}, "ground_state": {"method": "r²SCAN+rVV10", "program": "dft", "energy_above_hull_meV_per_atom": 34, "magnetic_order": "none"}, "notes_on_the_results": {"notes": ["The electrons' response keeps r²SCAN's own gap, which is about 1.8 eV on its k-mesh, though a mesh can miss the band edges. The cell is clamped, as above its acoustic resonances, so the part that a piezoelectric strain adds is left out.", "The product n³r is largest for about the same light and field as r."]}, "run_times": {"this_property": ["r²SCAN DFPT Raman tensors and χ⁽²⁾ with their ground state (20 atoms, 36 k-points, 150-point k-mesh for the density and further k-points of its own for the field's response): 17 min on 16 vCPUs (Intel Xeon).", "r²SCAN+rVV10 finite-difference Γ-point phonons with their ground state (20 atoms, 36 k-points): 6.3 min on 16 vCPUs (Intel Xeon).", "r²SCAN DFPT permittivity and Born charges with their ground state (20 atoms, 36 k-points, further k-points of its own for the field's response): 52 s on 16 vCPUs (AMD EPYC).", "Together these used 6.3 vCPU-hours."]}}